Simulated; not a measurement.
{"formula": "Ti4NiSb2", "space_group": "I4/mcm", "property": "magnetic moments under pressure", "method": {"name": "r²SCAN, from cells of slightly less and more volume with the shape and atoms relaxed, at 0 K", "program": "dft", "known_error": "In our tests of r²SCAN on three strongly magnetic metals, the net moment's fall with pressure was within 12% of the measured one in two of them, but three times too small in YFe₂, and in 29 crystals whose d ln m/d ln V was 1 or more, another meta-GGA found no magnetic order in half, and typically differed by a factor of two in the rest."}, "notes": ["The values leave out spin–orbit coupling.", "The remaining notes are on the crystal's structure and ground state.", "r²SCAN can give a metal moments that are too large, or that the real one lacks, and can choose the wrong order."], "structure": {"cell": {"a": 10.405, "c": 4.787}, "sites": [["Ti", "16k", 0.0797, 0.2036, 0], ["Ni", "4a", 0, 0, 0.25], ["Sb", "8h", 0.1456, 0.6456, 0]], "relaxed_in": "r²SCAN", "starting_structure": "a calculated one, made by putting other elements into a structure from the Materials Project or the Crystallography Open Database and relaxing it with the learned potential PET-OMat"}, "values": {"log_moment_slope_with_log_volume": 1.67, "hydrostatic_bulk_modulus_GPa": 95.4}, "ground_state": {"method": "r²SCAN", "program": "dft", "energy_above_hull_meV_per_atom": 41, "magnetic_order": "antiferromagnetic"}, "notes_on_the_results": {"notes": ["With 2% less and more volume (steps of 0.02 in ln V), and the shape and atoms relaxed, in the same magnetic order, the pressure changes by +1.98 and −1.83 GPa, which is a bulk modulus of 95.4 GPa. Each 1% of volume changes a by 0.39% and c by 0.23%.", "The integral of the spin density's size, which is 0.42 μB per atom, changes by −3.44% when squeezed and by +3.22% when stretched, so d ln m/d ln V is 1.67."]}, "run_times": {"this_property": ["r²SCAN relaxation in a fixed cell, 5 runs (28 atoms, 192 k-points, spin-polarised): from 2.2 min (2 steps) to 3.5 min (4 steps) on 16 vCPUs (Intel Xeon), summing to 14 min."]}}